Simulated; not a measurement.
{"formula": "Ra2AmB6O12", "space_group": "R-3", "property": "band gap", "method": {"name": "HSE06, without phonons or spin–orbit coupling", "program": "our DFT code", "known_error": "We have no test on such magnets, and in our tests on four magnetic dioxides of actinides HSE06 missed the measured gap by 0.3 eV on average."}, "notes": ["The least direct gap is taken within one spin.", "With americium this gap may depend on the code: in our one test, of its diiodide, VASP's was 0.4 eV narrower than our DFT code's.", "HSE06 with spin–orbit coupling isn't set up here for magnets.", "Spin–orbit coupling, which is left out, splits a partly filled f shell, and may change this gap markedly.", "Coordinates of k are in the reciprocal axes of the conventional cell.", "The remaining notes are on the crystal's structure and ground state.", "Nearly all the compounds of Am and Ra from which the hull is built are copies of like elements' compounds, so a missing competing phase is likelier than usual.", "A partly filled 5f shell has several states in r²SCAN, and a calculation can end in one that is up to 0.1 eV per atom above the lowest, with another gap and another ranking of the magnetic orders. In our tests against measurement, r²SCAN bound trivalent americium too weakly, by about 0.8 eV for each Am atom, and tetravalent by 0.4. So it can make americium divalent where it really isn't.", "The ground state's moments on americium are the spins alone, without the orbital moments that spin–orbit coupling brings. In trivalent americium, the usual kind, the orbital moment cancels the spin, so americium may really have no moment.", "r²SCAN can give a metal moments that are too large, or that the real one lacks, and can choose the wrong order."], "caution": "The crystal's structure or ground state is in some doubt; see the notes after the results.", "values": {"band_gap_eV": 1.19, "gap_type": "indirect", "valence_top_at": "zone-boundary point k = (0.5, 0, 0.5)", "conduction_bottom_at": "Γ", "least_direct_gap_eV": 1.24, "least_direct_gap_at": "Γ", "band_gap_with_spin_orbit_eV": null}, "structure": {"cell": {"a": 7.341, "c": 18.615}, "sites": [["Ra", "6c", 0, 0, 0.2078], ["Am", "3a", 0, 0, 0], ["B", "18f", 0.0436, 0.2125, 0.581], ["O", "18f", 0.0053, 0.7462, 0.0902], ["O", "18f", 0.0418, 0.2054, 0.4169]], "relaxed_in": "r²SCAN", "starting_structure": "a guess, made by putting other elements into another crystal's structure, with its cell estimated from like compounds, by learned potentials and a fit to DFT's volumes"}, "ground_state": {"method": "r²SCAN", "program": "our DFT code", "energy_above_hull_meV_per_atom": 17, "band_gap_eV": 0.0, "band_gap_with_spin_orbit_eV": 0.0, "magnetic_order": "ferromagnetic", "kind_of_order_is_decided_in_this_method": false}, "notes_on_the_results": {"notes": ["Both edges belong to the majority spin.", "The structure was relaxed as a metal's, since r²SCAN leaves it no gap.", "The remaining notes are on the crystal's structure and ground state.", "The magnetic order is undecided, since the lowest states are too close to rank with confidence. The spins lie 7.3 Å or more apart and hardly couple, so they would be paramagnetic at all but the lowest temperatures.", "r²SCAN puts the filled 5f levels of americium too high and the empty ones too low, which can close a gap, and then makes its magnetic order unreliable. Such salts are usually insulators, so the real crystal may well have a gap.", "Spin–orbit coupling takes the ground state's density of states at the Fermi level from 0.05 to 0.09 per eV per atom."]}, "run_times": {"this_property": ["Our DFT code, HSE06 single point with band energies (21 atoms, 50 k-points, bands at 3 k-points, spin-polarised): 6.1 min on 32 vCPUs (Intel Xeon).", "Our DFT code, PBEsol+U single point (21 atoms, 2×2×2 k-mesh, spin-polarised): 19 s on 4 vCPUs (Intel Xeon).", "Our DFT code, HSE06 single point (21 atoms, 50 k-points, spin-polarised): 3.8 min on 16 vCPUs (Intel Xeon).", "Together these used 4.3 vCPU-hours."]}}